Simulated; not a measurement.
{"formula": "Ta3V8Ir", "space_group": "R3m", "property": "Mössbauer parameters", "of": {"nucleus": "193Ir"}, "method": {"name": "r²SCAN", "program": "dft", "known_error": "These runs use's own PAW data, which differ from the ground state's."}, "notes": ["Spin–orbit coupling is left out, which can move the gradients at and beside Ta and Ir. In our tests it moved some heavy elements' by next to nothing, and Bi's in Bi₂Se₃ by over half."], "values": {"sites": {"Ir": {"isomer_shift_mm_per_s": 0.69, "quadrupole_splitting_mm_per_s": -0.04, "Vzz_1e21_V_per_m2": -0.24, "asymmetry": 0, "Vzz_axis": "along c (towards a neighbouring Ta)"}}}, "structure": {"cell": {"a": 4.993, "c": 24.186}, "sites": [["Ta", "3a", 0, 0, 0], ["Ta", "3a", 0, 0, 0.1247], ["Ta", "3a", 0, 0, 0.4994], ["V", "3a", 0, 0, 0.3116], ["V", "3a", 0, 0, 0.8133], ["V", "9b", 0.1665, 0.8335, 0.394], ["V", "9b", 0.1664, 0.8336, 0.897], ["Ir", "3a", 0, 0, 0.6235]], "relaxed_in": "r²SCAN", "starting_structure": "a calculated one from the Alexandria database"}, "ground_state": {"method": "r²SCAN", "program": "dft", "energy_above_hull_meV_per_atom": 86, "magnetic_order": "none"}, "notes_on_the_results": {"notes": ["The parameters are for atoms at rest. Velocities are for the γ ray of 73 keV. The splitting has the sign of eQVzz, for the ground level's tabulated quadrupole moment Q of +751 mb (Stone, IAEA, INDC(NDS)-0833, 2021).", "By Löwdin's projections in the DFT code, Ir's d orbitals hold 7.85 electrons, and dxy + dx²−y² − (dxz + dyz)/2 − dz² is +0.02, with z along the axis of Vzz. These counts move charge from anions to cations, so they compare only between sites with like neighbours, and to about 0.03 electron. A positive imbalance makes Vzz more positive, but uneven p orbitals, which aren't counted, often outweigh it.", "The isomer shift is against Ir metal, from the density at the nucleus by a straight line that is fitted to the measured shifts of 7 sites. So few sites make the known error itself unsure, and five of them are complex ions, which we calculated in salts of our own choice."]}, "run_times": {"this_property": ["r²SCAN single point with electric field gradients (12 atoms, 1,323 k-points): 2.9 min on 4 vCPUs (Intel Xeon).", "r²SCAN single point with electric field gradients on a coarser k-mesh as a check (12 atoms, 500 k-points): 54 s on 4 vCPUs (Intel Xeon).", "r²SCAN single point (12 atoms, 500 k-points): 44 s on 4 vCPUs (Intel Xeon).", "Together these used 18 vCPU-minutes."]}}